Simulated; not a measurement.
{"subject": "Diffusion of one Au adatom on Ta(110) under 3% of biaxial compression", "series": ["Adatoms on Ta(110) under 3% of biaxial compression, in which the adatom changes", "Au adatoms on Ta(110), under strain, in which the biaxial strain changes"], "substrate": "The cell has Ta₆₄ and one adatom, in 11.07 × 11.07 Å at 109°, and is 22.5 Å high. It was cut from the bcc crystal (a = 3.294 Å in r²SCAN+rVV10), with close-packed rows along x, and its lowest 32 atoms are held. The clean slab was relaxed in each semilocal method, also from one random shake, which found nothing lower by over 0.02 eV. No other reconstruction was tried, whatever the real face does.", "method": {"r²SCAN+rVV10": "Plane-wave PAW in the DFT code, with a cutoff of 450 eV (the middle of a smooth one), 3 × 3 k-points centred on Γ, Gaussian smearing of 0.15 eV extrapolated to zero, and a dipole correction. Sites and saddles were run without spin, unless a test of each found a lower magnetic state. Each site and saddle is converged to 0.03 eV/Å on DFT's own forces, and each saddle's DFT curvature along its path is negative or nearly zero, unless a doubt says otherwise. Forces had an SCF tolerance of 1e-6 eV an atom, which is looser than the default. Each energy had the default, and the program's search for lower electronic states.", "PBEsol": "Converged in the same way at its own lattice constant (-0.4%), with a cutoff of 420 eV. Its points began at r²SCAN+rVV10's, and it had no search of its own for other sites or paths.", "RPBE": "Converged in the same way at its own lattice constant (+1.4%), with a cutoff of 420 eV. Its points began at r²SCAN+rVV10's, and it had no search of its own for other sites or paths.", "search": "The learned potential PET-MAD-S v1.6.0 and then PET-OMAD-S v1.0.0, corrected to this case's 10 r²SCAN+rVV10 points, proposed the structures. From 6 unlike places it found 1 site and traced 2 paths between sites, and 2 exchanges with one surface atom, of which DFT followed the lowest if it came within about 0.6 eV of the hops. Every energy here is DFT's, but which sites a saddle joins, and the stability of each point in other directions, rest on that corrected potential. An exchange that DFT didn't follow can still end far below the adatom's lowest site.", "left_out": "The energies have no zero-point or thermal part, and no spin–orbit coupling. The cell is neutral, and the surface has no defects but those named."}, "known_errors": ["No measurement on a strained, capped, alloyed or partly covered metal was compared. Against 87 measured barriers on flat faces, mostly of metals, r²SCAN+rVV10's median error is 26% (0.08 eV), more often too high than too low, which misses our mark of 20%. Between cases that share an adatom or a substrate and differ by over 0.1 eV, it has the right order in 169 of 186 pairs, with a mean error of 47% of the mean difference. The measurements have errors too, and those of different laboratories sometimes differ severalfold. On the 67 that all three have, the median errors are 25% in r²SCAN+rVV10, 26% in PBEsol and 19% in RPBE.", "Against 26 measured adsorption energies of metal atoms, nearly all on metals, r²SCAN+rVV10's median error is 26% (0.53 eV; always guessing the measured median gives 15%), and it binds too strongly in 21. That misses our mark of 10%.", "A harder search from other starts, begun on another potential, was made for 24 random cases of this sort. It changed none of 31 barriers by over 0.03 eV, and 2 more had a value in only one of the searches. Rearranged structures are only met by chance, and it met one over 0.1 eV below the usual search's lowest in 1 of those cases. In one its lowest site was 1.6 eV (20%) higher.", "In 15 random cases on flat metals, two more layers with a finer k-mesh and more vacuum changed barriers by a mean of 0.01 eV (2% of their mean size) and at most 0.03 eV, and adsorption energies by a mean of 0.04 eV (1% or less of their mean size) and at most 0.14 eV. In 1 case the larger cell gave no barrier. In one more the two cells' lowest sites were unlike structures, 2.8 eV apart.", "In 11 random cases on flat metals, a wider cell changed barriers by a mean of 0.01 eV (3% of their mean size) and at most 0.07 eV, and adsorption energies by a mean of 0.04 eV (1% of their mean size) and at most 0.11 eV. In one more the two cells' lowest sites were unlike structures, 1.1 eV apart."], "meanings": "An adsorption energy is from the clean slab and the free atom, and is negative where the atom binds. A barrier for hopping is the highest saddle on the lowest route that was found from the adatom's lowest site to a copy of it, less that site's energy. A structure counts as rearranged, and not as a site, if an atom of the slab has left its place, or if the adatom lies over 2 Å below where it would touch the slab from above (by covalent radii).", "energies_eV": {"barrier for hopping, in the easiest direction": {"r²SCAN+rVV10": 0.421, "PBEsol": 0.407, "RPBE": 0.344}, "adsorption energy": {"r²SCAN+rVV10": -4.79, "PBEsol": -4.597, "RPBE": -3.707}}, "agreement_between_methods": ["The barrier for hopping spans 0.077 eV among these 3 methods, or 20% of their mean size.", "The adsorption energy spans 1.083 eV among these 3 methods, or 25% of their mean size.", "They agree on the sign of each energy that more than one of them gives."], "rates_per_second": {"about": "At 25, 100, 250 and 400 °C, for crossing one copy of that saddle from the site that its barrier counts from, by transition-state theory with no tunnelling or recrossing. Every method takes r²SCAN+rVV10's prefactors, which treat the adatom alone, on a held slab, as a quantum harmonic oscillator. The prefactors haven't been checked against measurements, and an error of 0.1 eV in a barrier changes a rate 49-fold at 25 °C and 5.6-fold at 400 °C.", "hopping, in the easiest direction": {"prefactor": "8.9e11, 8.9e11, 8.9e11, 8.9e11 (from vibrations of 0.9, 2.2 and 3.6 THz at the site, and 2.1 and 3.7 THz across the saddle)", "r²SCAN+rVV10": "6.8e4, 1.8e6, 7.8e7, 6.3e8", "PBEsol": "1.2e5, 2.8e6, 1.1e8, 8.0e8", "RPBE": "1.4e6, 2.0e7, 4.3e8, 2.4e9", "fastest_over_slowest": "20, 11, 5.5, 3.8"}}, "routes_in_r²SCAN+rVV10": {"barrier for hopping, in the easiest direction": "Routes of this height span the whole plane. On the corrected potential one of them has 1 move, of 2.8 Å, and advances by (-2.8, 0.0) Å."}, "sites_and_saddles_in_r²SCAN+rVV10": {"lowest site": {"place": "a long bridge (the lattice's own site)", "nearest_neighbours_A": "2 Ta at 2.67, 1 Ta at 2.99, 1 Ta at 3.00", "height_over_the_clean_slab's_outermost_atom_A": 2.06, "most_displaced_atom_of_the_slab": "Ta, by 0.11 Å", "adatom's_Bader_charge_e": -0.71, "adatom's_Hirshfeld_moment_muB": 0.0, "change_in_the_work_function_eV": -0.26, "atoms_around_the_adatom_A": "Au 0.00 0.00 0.00; Ta 0.98 1.40 -2.05; Ta -0.99 -1.39 -2.05; Ta 1.81 -1.28 -2.01; Ta -1.82 1.29 -2.01; Ta 0.00 0.00 -4.39; Ta 0.01 -3.93 -2.06; Ta 3.71 1.30 -2.06; Ta -0.02 3.93 -2.06; Ta -3.71 -1.29 -2.06"}, "saddle of the hop": {"energy_over_the_lowest_site_eV": 0.421, "place": "a short bridge", "nearest_neighbours_A": "2 Ta at 2.63", "height_over_the_clean_slab's_outermost_atom_A": 2.15, "most_displaced_atom_of_the_slab": "Ta, by 0.09 Å", "adatom's_Bader_charge_e": -0.69, "adatom's_Hirshfeld_moment_muB": 0.0, "change_in_the_work_function_eV": -0.26, "adatom's_rough_share_of_the_motion_along_the_path": 0.96, "atoms_around_the_adatom_A": "Au 0.00 0.00 0.00; Ta -0.48 1.39 -2.18; Ta 0.48 -1.39 -2.18; Ta 2.29 1.29 -2.08; Ta -2.29 -1.29 -2.08; Ta -3.25 1.32 -2.13; Ta 3.25 -1.32 -2.13"}}, "clean_surface": {"work_function_eV": {"r²SCAN+rVV10": 5.13, "PBEsol": 4.97, "RPBE": 4.76}, "top_layer's_d_band_centre_from_the_Fermi_level_eV": {"r²SCAN+rVV10": {"Ta": 1.27}}}, "free_atom": {"moment_muB": {"r²SCAN+rVV10": 1.0, "PBEsol": 1.0, "RPBE": 1.0}}, "run_times": ["r²SCAN+rVV10 relaxation of a bulk metal in the DFT code (1 atoms): 12 s on 8 vCPUs (AMD EPYC).", "r²SCAN+rVV10 relaxation of a clean slab (64 atoms): 727 s on 16 vCPUs (AMD EPYC).", "search for sites and paths on the learned potential PET-MAD-S v1.6.0 (65 atoms): 76 s on 8 vCPUs (Intel Xeon).", "r²SCAN+rVV10 single points that steer the search in the DFT code, 2 runs (65 atoms): 15 to 20 s each on one H100.", "search for sites and paths on the learned potential PET-OMAD-S v1.0.0, corrected to the DFT points so far, 2 runs (65 atoms): 112 to 139 s each on 8 vCPUs (AMD EPYC, Intel Xeon).", "r²SCAN+rVV10 points that settle a minimum, and its search for lower states, in the DFT code (65 atoms): 54 s on one H100.", "r²SCAN+rVV10 points that settle a saddle, and its search for lower states, in the DFT code (65 atoms): 70 s on one H100.", "r²SCAN+rVV10 single point of a clean slab, with the search for lower states, in the DFT code (64 atoms): 2,600 s on 16 vCPUs (Intel Xeon).", "r²SCAN+rVV10 states of a free atom in the DFT code (1 atoms): 21 s on 8 vCPUs (AMD EPYC).", "r²SCAN+rVV10 single points for the adatom's vibrations in the DFT code, 2 runs (65 atoms): 31 to 32 s each on one H100.", "PBEsol relaxation of a bulk metal in the DFT code (1 atoms): 8 s on 8 vCPUs (AMD EPYC).", "PBEsol relaxation of a clean slab, 2 runs (64 atoms): 57 to 420 s each on 16 vCPUs (AMD EPYC, AMD EPYC 9755).", "PBEsol single point of a clean slab, with the search for lower states, in the DFT code (64 atoms): 898 s on 16 vCPUs (AMD EPYC 9755).", "PBEsol states of a free atom in the DFT code (1 atoms): 10 s on 8 vCPUs (AMD EPYC).", "PBEsol points that settle a minimum, and its search for lower states, in the DFT code (65 atoms): 32 s on one H100.", "PBEsol points that settle a saddle, and its search for lower states, in the DFT code (65 atoms): 33 s on one H100.", "RPBE relaxation of a bulk metal in the DFT code (1 atoms): 9 s on 8 vCPUs (AMD EPYC).", "RPBE relaxation of a clean slab, 2 runs (64 atoms): 37 to 647 s each on 16 vCPUs (AMD EPYC, Intel Xeon).", "RPBE single point of a clean slab, with the search for lower states, in the DFT code (64 atoms): 1,625 s on 16 vCPUs (Intel Xeon).", "RPBE states of a free atom in the DFT code (1 atoms): 9 s on 8 vCPUs (AMD EPYC).", "RPBE points that settle a minimum, and its search for lower states, in the DFT code (65 atoms): 41 s on one H100.", "RPBE points that settle a saddle, and its search for lower states, in the DFT code (65 atoms): 41 s on one H100."]}